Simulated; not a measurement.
{"formula": "Ti4Fe2O", "space_group": "Fd-3m", "property": "Bader charges", "method": {"name": "r²SCAN, with Bader's analysis of the density", "program": "our DFT code", "known_error": "In our tests on over 100 crystals, our DFT code's and VASP's mean charges of an element differed by 0.01 e in the median, and by about 0.3 e at most, in perchlorates, where our DFT code's match a calculation with all the electrons."}, "notes": ["Sites are numbered by element in the order of the structure's list, and are given only where an element's atoms differ by 0.05 e or more.", "A Bader charge is not an oxidation state: in a salt it's usually smaller, and in an alloy it also counts how the atoms share the space.", "Our own script averages the atoms' charges, and gives any maximum of the density on a bond between two like atoms of a non-metal or metalloid to those atoms.", "Electrons between the atoms, as in an electride, count as an atom's unless the density has a maximum there.", "The remaining notes are on the crystal's structure and ground state.", "r²SCAN can give a metal moments that are too large, or that the real one lacks, and can choose the wrong order."], "values": {"mean_charges_e": {"Ti": 1.17, "Fe": -1.61, "O": -1.47}, "charges_of_unlike_sites_e": {"Ti1": 1.04, "Ti2": 1.22}, "mean_basin_volumes_Å3": {"Ti": 10.8, "Fe": 18.6, "O": 10.0}}, "structure": {"origin_choice": 2, "cell": {"a": 11.317}, "sites": [["Ti", "16c", 0, 0, 0], ["Ti", "48f", 0.438, 0.125, 0.125], ["Fe", "32e", 0.2087, 0.2087, 0.2087], ["O", "16d", 0.5, 0.5, 0.5]], "relaxed_in": "r²SCAN", "starting_structure": "a measured one from the Crystallography Open Database"}, "ground_state": {"method": "r²SCAN", "program": "our DFT code", "energy_above_hull_meV_per_atom": 25, "magnetic_order": "ferrimagnetic"}, "run_times": {"this_property": ["Our DFT code, r²SCAN single point with Bader charges (28 atoms, 6×6×6 k-mesh, spin-polarised): 63 s on 16 vCPUs (AMD EPYC)."]}}